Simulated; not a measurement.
{"defect": "one of the stack's own Si–Si bonds", "passivant": "H and Cl", "place": "1.0 Å into the Si from interface 1, Si(001) under Si₄O₅N₂", "stack": "Si₄O₅N₂ on Si(001)", "series": ["the passivants of one bond (at Si109–Si110, one of the stack's own Si–Si bonds) in a stack of Si₄O₅N₂ on Si(001), by the passivant"], "model": "The clean cell has 236 atoms and is 11.5 × 11.5 Å in the plane. It repeats 18 Å of Si and 11 Å of amorphous Si₄O₅N₂, with no vacuum. In the plane the Si has r²SCAN's lattice constant (a = 5.444 Å). The film is one small, fully bonded network of about 2.4 g/cm³, which stands in for the glass. The channel's atoms with one, two and three bonds to O or N number 4, 4 and 1 at interface 1, and 4, 5 and 3 at interface 2. The cell is one of 48 networks that were annealed by switching bonds under a model of springs, with six H atoms on chosen sorts of site. The learned potential PET-MAD relaxed the lowest, and r²SCAN chose among eight for a low energy, a clean gap, a small field in the channel and a usual density. The cell was aged until 47 anneals and pushes with PET-MAD proposed nothing that r²SCAN put 0.01 eV lower. r²SCAN then relaxed its atoms and its period. A real interface has many local structures, and this is only one.", "method": "Plane-wave PAW DFT in our DFT code, with waves that fade out about a cutoff of 510 eV and end at 561, the one k-point (¼, ¼, ¼) and 0.01 eV of Gaussian smearing. The meta-GGA r²SCAN and the screened hybrid HSE06 each relaxed all the atoms, at a fixed lattice. The learned potential PET-MAD, which knows no charge, relaxed 44 starts of the bare defect and 56 with the passivant, and proposed their forms. Rough neutral single points, and then the relaxed states' orbitals, suggested which charges could be stable with the Fermi level between about -1.6 and 2.7 eV on HSE06's scale below. No charge past ±4 was tried, nor past ±2 in a cell that differs from the clean one only by an O atom or an added H. r²SCAN relaxed the likeliest forms, and any that were built by rule, with the charge +2, +1 or 0 when bare and +2, +1, 0, −1 or −2 with the passivant. In each charge that the bare defect or the passivated one held, it also relaxed any new form among the lowest two that another learned potential found from those forms and 32 or more distortions. For the bare and the passivated defect that search had two rounds, whose starts and forms are counted together, repeats included. The second had more and other distortions, and handed up to twice as many forms to r²SCAN. HSE06 relaxed the lowest of them, and further starts. Each charge's lowest state was then solved again with a free spin and a search for lower electronic states. A charge counts only if it stays at the defect, and its periodic images are removed by this study's own solution of Komsa and Pasquarello's model for layered dielectrics. The single points are only of the charges that HSE06 holds. So small a cell can't show a shallow level. A layer's band edges are calculated apart, in the same functional on a k-mesh, and lined up by the potential at its inner atoms. They are the bulk material's, and lack a thin layer's confinement, though a monolayer's are those of the lone sheet. A crystal's have r²SCAN's shift from spin–orbit coupling, which nothing else has, and a glass's lie in the tails of its bands. No energy has vibrations or temperature.", "known_errors": "Against 10 measured activation energies of H₂'s reaction with dangling bonds and of the H's loss, with zero-point terms, HSE06 was 0.35 eV off on average (16% of their size). That missed our marks, but beat predicting no change between like cases. The others' mean misses were: HISS 0.36 eV (17%), r²SCAN 0.39 eV (18%). At the Si and Ge of a channel, its barriers counted from H₂ in the gas were on average 0.33 eV too low (21%), and its energies to free an H atom 0.48 eV too high (18%). Some of the measured barriers count from H₂ dissolved in the oxide, which could move that first error by 0.1 eV (6%) either way. Those are all in Si, SiGe, SiC or SiO₂, and no other material's, passivant's or step's energy was checked. r²SCAN's anharmonic X–H stretches were on average 2.6% from 12 measured ones, some of them on free surfaces. That failed our check, as it did no better between like cases than predicting no change. Against 10 measured levels of dangling bonds at Si and SiC under SiO₂, HSE06 was 0.58 eV off on average (28% of the gap). That failed our check, as it did no better between like cases than predicting no change. On Si its +1/0 levels were on average 0.31 eV too low (28%), and its 0/−1 levels 0.13 eV too high (12%). Against 46 measured levels of main-group defects in bulk crystals, placed in the middle of such stacks' channels, HSE06 gave a value for 43, and was 0.13 eV off on average (7% of the gap). That missed our marks, but beat predicting no change between like cases. Against 24 measured levels of transition metals placed likewise, HSE06 was 0.18 eV off on average (13% of the gap). That passed our check. Against 9 measured levels in insulators, which are less surely assigned, HSE06 gave a value for 7, and was 0.54 eV off on average (8% of the insulator's calculated gap), mostly too low. That missed our marks, but beat predicting no change between like cases. Against 36 measured valence offsets at insulators, HSE06 was 0.73 eV off on average (36% of their size), mostly too low. That missed our marks, but beat predicting no change between like cases. HSE06's isotropic hyperfine couplings were a median of 22% from 9 measured ones. That missed our marks, but beat predicting no change between like cases. A 4×4 k-mesh moved r²SCAN's formation energies of seven defects by up to 0.03 eV (about 1%) in a stack on Si that is 12 Å wide, and a Si vacancy's by 0.18 eV (about 5%) in one of 11 Å. The search for forms had one round unless the method says two, and it can miss a lower one, above all in a glass. After one round, a harder search put some charge over 0.1 eV lower in r²SCAN in 18 of 70 random defects, by 0.55 eV on average (19% of those formation energies) and up to 1.3. After two, a third round did so in 8 of 50 others, by 0.47 eV on average (23% of those formation energies) and up to 1.0. A state with fewer than two unpaired electrons had our DFT code's light search for lower electronic states, and its standard one lowered none of 180 such states. In 139 defects, VASP's r²SCAN levels on the same structures differed by 0.02 eV on average (0.8% of the first layer's HSE06 gap). In 73 cases drawn at random, a wider search from another seed found a passivated form over 0.1 eV lower in r²SCAN for 21, by up to 3.44 eV (74% of its binding energy). In 69 cases, VASP's r²SCAN binding energy on the same structures differed by 0.03 eV on average (0.5%).", "notes": ["In HSE06's charge 0 the named bond is still whole, and another has broken.", "At a level outside the gap of Si, one of the two charges would in time give its carrier to those bands. It stays at the defect here, since this thin cell's gap is wider or its own atoms hold it.", "With the passivant: In HSE06's charge −1 the defect's rebonding has left Si112 short of a bond, about 4 Å away and 0.9 Å into the Si from interface 1, Si(001) under Si₄O₅N₂. In charge −1 an unpaired electron is centred there. A carrier on such an atom counts as staying at the defect, but the place given and the model of the images don't follow it there. ", "With the passivant: In HSE06's charge −1 and −2 one of the stack's own H atoms has left its bond (Si112–H119), which makes another defect. Its energy and levels include that reaction."], "conventions": "Edges, levels and orbitals count from each functional's own valence edge of Si, where that layer comes nearest to the bare defect. A built-in field makes that edge vary with depth, which moves any energy that changes the charge. A binding energy is what it takes to remove the passivant, and a reaction energy is negative where passivation gives energy off. An energy at an edge or at mid-gap has the Fermi level there in Si, and each defect in its lowest held charge. Atoms keep their numbers in the clean stack, added ones follow those, and z runs across the layers. Each near atom is at its periodic image nearest the defect, so a bond may cross the cell's edge. An IAO charge is an atom's charge in our DFT code's intrinsic atomic orbitals.", "band_edges_eV": {"HSE06": {"Si": {"valence": 0.0, "conduction": 1.13}, "amorphous Si₄O₅N₂": {"valence": -2.5, "conduction": 3.51}}, "HISS": {"Si": {"valence": 0.0, "conduction": 1.41}, "amorphous Si₄O₅N₂": {"valence": -2.82, "conduction": 4.04}}, "TASK": {"Si": {"valence": 0.0, "conduction": 1.0}, "amorphous Si₄O₅N₂": {"valence": -2.38, "conduction": 4.25}}, "r²SCAN": {"Si": {"valence": 0.0, "conduction": 0.76}, "amorphous Si₄O₅N₂": {"valence": -2.1, "conduction": 2.94}}, "G₀W₀ from HSE06, in the bulk crystal, on HSE06's scale, with no like correction to the defect's levels": {"known_error": "G₀W₀'s edges aren't shown to be better than the hybrids'. It has no vertex terms or vibrations, its gap of Si is 1.41 eV, or 26% over the 1.12 measured at room temperature, and a start from r²SCAN made seven crystals' gaps 6 to 15% narrower.", "Si": {"valence": -0.55, "conduction": 0.86}}}, "binding_energy_eV": {"against a free H atom and a free Cl atom": {"with both in charge 0": {"HSE06": 4.64, "HISS": 4.74, "r²SCAN": 4.96}, "at the valence edge": {"HSE06": 4.64, "HISS": 4.74, "r²SCAN": 4.96}, "at mid-gap": {"HSE06": 4.64, "HISS": 4.74, "r²SCAN": 4.96}, "at the conduction edge": {"HSE06": 4.64, "HISS": 4.74, "r²SCAN": 4.96}}}, "reaction_energy_at_mid-gap_eV": {"exchanging atoms with H₂ molecules and Cl₂ molecules": {"HSE06": -1.07, "HISS": -1.27, "r²SCAN": -1.33}, "from HCl": {"HSE06": -0.09, "HISS": -0.26, "r²SCAN": -0.36}}, "effect on the gap of Si": {"bare, it is neutral across the gap; with the passivant, it is neutral across the gap": ["HSE06", "HISS", "TASK", "r²SCAN"]}, "lowest_held_charges_as_the_Fermi_level_rises_through_that_gap": {"bare": {"HSE06": ["0"], "HISS": ["0"], "TASK": ["0"], "r²SCAN": ["0"]}, "passivated": {"HSE06": ["0"], "HISS": ["0"], "TASK": ["0"], "r²SCAN": ["0"]}}, "charge_transition_levels_eV": {"bare": {"+2/0": {"HSE06": -0.66, "HISS": -0.54, "TASK": -1.04, "r²SCAN": -0.81}}, "passivated": {"0/−1, which are never the lowest together in HSE06": {"HSE06": 2.13, "HISS": 2.42, "TASK": 2.0}, "0/−2": {"HSE06": 1.88, "HISS": 2.21, "TASK": 1.75}}}, "agreement_of_the_functionals": {"spread_of_the_binding_energy_at_mid-gap": "0.32 eV, or 7% of HSE06's binding energy", "all_give_the_reaction_with_the_elements_one_sign": true}, "bare_at_mid-gap_in_HSE06": [{"charge": "0", "net_spin_moment_mu_B": 0, "atoms": [{"atom": "Si109", "bonds_angstrom": {"O222": 1.649, "Si105": 2.386, "Si100": 2.439, "Si110": 2.507}, "bond_angles_degrees": [102.0, 105.7, 106.0, 107.1, 116.7, 117.7], "iao_charge": 0.55, "iao_charge_in_the_clean_stack": 0.55}, {"atom": "Si110", "bonds_angstrom": {"O224": 1.648, "Si101": 2.339, "Si102": 2.379, "Si109": 2.507}, "bond_angles_degrees": [102.0, 104.2, 105.6, 110.6, 111.3, 122.6], "iao_charge": 0.55, "iao_charge_in_the_clean_stack": 0.55}], "distances_across_the_defect_angstrom": {"Si109–Si110": 2.51}, "largest_move_of_a_host_atom_angstrom": {"within 5 Å": 0.0, "beyond": 0.01}, "included_correction_for_periodic_images_eV": 0.0}], "passivated_in_HSE06": [{"charge": "0", "net_spin_moment_mu_B": 0, "atoms": [{"atom": "H237", "bonds_angstrom": {"Si100": 1.488}, "iao_charge": -0.1}, {"atom": "Cl238", "bonds_angstrom": {"Si109": 2.116}, "iao_charge": -0.28}, {"atom": "Si109", "bonds_angstrom": {"O222": 1.635, "Cl238": 2.116, "Si105": 2.383, "Si110": 2.423}, "bond_angles_degrees": [89.6, 97.8, 108.0, 108.7, 111.7, 134.6], "iao_charge": 0.77, "iao_charge_in_the_clean_stack": 0.55}, {"atom": "Si110", "bonds_angstrom": {"O224": 1.644, "Si101": 2.341, "Si102": 2.388, "Si109": 2.423}, "bond_angles_degrees": [93.6, 102.2, 111.3, 113.3, 114.8, 122.1], "iao_charge": 0.55, "iao_charge_in_the_clean_stack": 0.55}, {"atom": "Si100", "bonds_angstrom": {"H237": 1.488, "Si93": 2.317, "Si115": 2.356, "Si92": 2.389}, "bond_angles_degrees": [103.6, 104.6, 109.0, 110.9, 111.8, 116.0], "iao_charge": 0.07, "iao_charge_in_the_clean_stack": -0.09}], "distances_across_the_defect_angstrom": {"Si109–Si110": 2.42}, "new_bonds_angstrom": {"Si100–H237": 1.49, "Si109–Cl238": 2.12}, "broken_bonds_angstrom": {"Si100–Si109": 3.7}, "largest_move_of_a_host_atom_angstrom": {"within 5 Å": 1.0, "beyond": 0.08}, "included_correction_for_periodic_images_eV": 0.0, "near_atoms_angstrom": {"Si109": [0.28, -0.5, 0.07], "Si110": [-0.45, 1.72, -0.57], "O222": [-0.32, -1.67, 1.04], "Cl238": [1.61, 0.37, 1.47], "H237": [-1.45, -1.59, -0.97], "Si105": [1.55, -1.41, -1.73], "O224": [-0.79, 2.73, 0.68], "Si102": [1.61, 2.25, -1.67], "Si180": [-0.27, -2.24, 2.56], "H119": [-0.44, -3.57, -0.51], "Si100": [-2.59, -1.73, -1.91], "Si101": [-2.28, 2.06, -1.99], "O206": [-0.82, 1.87, 3.14], "Si114": [3.59, -0.79, -0.79], "Si169": [-0.35, 3.15, 2.17], "Si111": [3.67, 1.55, -0.62], "Si92": [-2.38, 0.18, -3.33], "O223": [1.25, 3.45, 2.07], "O205": [4.0, -1.31, 0.75], "O197": [4.27, 1.76, 0.89], "Si115": [-4.66, -1.42, -0.82], "Si93": [-2.39, -3.65, -3.19], "H150": [3.97, 1.57, 3.33]}}, {"charge": "−1", "net_spin_moment_mu_B": 1, "atoms": [{"atom": "H237", "bonds_angstrom": {"Si110": 1.489}, "iao_charge": -0.14}, {"atom": "Cl238", "bonds_angstrom": {"Si111": 2.362}, "iao_charge": -0.46}, {"atom": "Si109", "bonds_angstrom": {"H119": 1.527, "O222": 1.635, "Si105": 2.351, "Si100": 2.376}, "bond_angles_degrees": [97.3, 99.9, 102.6, 112.7, 114.4, 124.1], "iao_charge": 0.68, "iao_charge_in_the_clean_stack": 0.55}, {"atom": "Si110", "bonds_angstrom": {"H237": 1.489, "O224": 1.638, "Si101": 2.317, "Si102": 2.351}, "bond_angles_degrees": [100.5, 106.1, 106.9, 110.0, 115.1, 117.1], "iao_charge": 0.69, "iao_charge_in_the_clean_stack": 0.55}, {"atom": "Si112", "bonds_angstrom": {"Si103": 2.308, "Si104": 2.324, "Si118": 2.357}, "bond_angles_degrees": [114.8, 118.9, 123.6], "iao_charge": -0.12, "iao_charge_in_the_clean_stack": -0.01}, {"atom": "H119", "bonds_angstrom": {"Si109": 1.527}, "iao_charge": -0.15, "iao_charge_in_the_clean_stack": -0.1}], "distances_across_the_defect_angstrom": {"Si109–Si110": 3.91}, "new_bonds_angstrom": {"Si109–H119": 1.53, "Si110–H237": 1.49, "Si111–Cl238": 2.36}, "broken_bonds_angstrom": {"Si109–Si110": 3.91, "Si112–H119": 2.12}, "largest_move_of_a_host_atom_angstrom": {"within 5 Å": 1.08, "beyond": 0.15}, "hirshfeld_spins": {"Si112": 0.48}, "hyperfine_couplings_MHz": [{"atom": "Si112", "isotope": "Si-29", "isotropic": -115.9, "principal_values": [-253.4, -47.9, -46.3]}, {"atom": "Si109", "isotope": "Si-29", "isotropic": -73.9, "principal_values": [-99.0, -61.7, -61.1]}, {"atom": "H119", "isotope": "H-1", "isotropic": 1.1, "principal_values": [-10.2, -9.8, 23.3]}, {"atom": "Si118", "isotope": "Si-29", "isotropic": -6.1, "principal_values": [-10.7, -5.4, -2.1]}], "localised_orbitals": [{"eV": 0.73, "spin": "up", "filling": 1.0, "share_on_the_near_atoms": 0.78, "largest_shares": {"Si112": 0.39, "H119": 0.09}}], "included_correction_for_periodic_images_eV": 0.1}, {"charge": "−2", "net_spin_moment_mu_B": 0, "atoms": [{"atom": "H237", "bonds_angstrom": {"Si110": 1.496}, "iao_charge": -0.16}, {"atom": "Cl238", "bonds_angstrom": {"Si111": 2.357}, "iao_charge": -0.46}, {"atom": "Si109", "bonds_angstrom": {"H119": 1.49, "O222": 1.641, "Si105": 2.352, "Si100": 2.375}, "bond_angles_degrees": [98.2, 100.4, 103.7, 112.9, 113.2, 123.6], "iao_charge": 0.66, "iao_charge_in_the_clean_stack": 0.55}, {"atom": "Si110", "bonds_angstrom": {"H237": 1.496, "O224": 1.633, "Si101": 2.318, "Si102": 2.344}, "bond_angles_degrees": [98.8, 104.5, 105.9, 107.7, 114.9, 121.9], "iao_charge": 0.69, "iao_charge_in_the_clean_stack": 0.55}, {"atom": "Si112", "bonds_angstrom": {"Si103": 2.317, "Si104": 2.329, "Si118": 2.363}, "bond_angles_degrees": [107.8, 111.8, 114.6], "iao_charge": -0.37, "iao_charge_in_the_clean_stack": -0.01}, {"atom": "H119", "bonds_angstrom": {"Si109": 1.49}, "iao_charge": -0.14, "iao_charge_in_the_clean_stack": -0.1}], "distances_across_the_defect_angstrom": {"Si109–Si110": 3.93}, "new_bonds_angstrom": {"Si109–H119": 1.49, "Si110–H237": 1.5, "Si111–Cl238": 2.36}, "broken_bonds_angstrom": {"Si109–Si110": 3.93, "Si112–H119": 2.64}, "largest_move_of_a_host_atom_angstrom": {"within 5 Å": 1.08, "beyond": 0.19}, "localised_orbitals": [{"eV": 1.19, "spin": "both", "filling": 1.0, "share_on_the_near_atoms": 0.63, "largest_shares": {"Si112": 0.4}}], "included_correction_for_periodic_images_eV": 0.34}], "hydrogen's_vibrations_in_r²SCAN": {"charge": "0", "stretches_with_only_that_bond's_atoms_moving_per_cm": [{"bond": "Si100–H237", "length_angstrom": 1.487, "with_H": {"harmonic": 2180, "anharmonic_fundamental": 2113}, "with_D": {"harmonic": 1569, "anharmonic_fundamental": 1533}}]}, "higher_forms_with_the_passivant": {"charge 0": {"HSE06": [{"eV_higher": 0.09, "net_spin_moment_mu_B": 0, "new_bonds_angstrom": {"H237–Cl238": 1.32}}], "r²SCAN": [{"eV_higher": 0.08, "net_spin_moment_mu_B": 0, "new_bonds_angstrom": {"Si100–H237": 1.49, "Si109–Cl238": 2.12}, "broken_bonds_angstrom": {"Si100–Si109": 3.67}}, {"eV_higher": 0.17, "net_spin_moment_mu_B": 0, "new_bonds_angstrom": {"H237–Cl238": 1.33}}, {"eV_higher": 0.4, "net_spin_moment_mu_B": 0, "new_bonds_angstrom": {"Si109–H237": 1.58, "Si110–H237": 1.77, "Si110–Cl238": 2.28}, "broken_bonds_angstrom": {"Si109–Si110": 3.25}}, {"eV_higher": 0.57, "net_spin_moment_mu_B": 0, "new_bonds_angstrom": {"Si109–Cl238": 2.12, "Si110–H237": 1.5}, "broken_bonds_angstrom": {"Si109–Si110": 4.45}}, {"eV_higher": 1.27, "net_spin_moment_mu_B": 0, "new_bonds_angstrom": {"Si109–H237": 1.63, "Si110–Cl238": 2.23, "Si112–Cl238": 2.48}, "broken_bonds_angstrom": {"Si109–Si110": 3.37}}]}}, "charges_tried_and_not_held_with_the_passivant": {"r²SCAN": {"+2": "a hole lay in the stack's own filled states, wholly or in part", "+1": "a hole lay in the stack's own filled states, wholly or in part", "−2": "an electron lay in the stack's own empty states, wholly or in part"}}, "run_times": ["r²SCAN relaxation in our DFT code, 13 runs (236 atoms): 60 to 326 s each on 16 vCPUs (AMD EPYC, Intel Xeon).", "search of the defect's forms with the learned potential PET-MAD, 4 runs (236 to 238 atoms): 236 to 478 s each on 16 vCPUs (AMD EPYC, Intel Xeon).", "r²SCAN single point with a search for lower states in our DFT code, 3 runs (236 atoms): 93 to 426 s each on 16 vCPUs (AMD EPYC, Intel Xeon).", "r²SCAN rough single points on the proposed forms in our DFT code, 4 runs (236 to 238 atoms): 55 to 126 s each on 16 vCPUs (AMD EPYC, Intel Xeon, Intel Xeon Platinum 8488C).", "relaxations with a learned potential, and not DFT, 8 runs (236 to 238 atoms): 5 to 12 s each on one shared H100.", "HSE06 relaxation in our DFT code (236 atoms): 245 s on 16 vCPUs (AMD EPYC).", "HSE06 single point with a search for lower states in our DFT code, 3 runs (236 atoms): 27 to 29 s each on one H200.", "HSE06 relaxation in our DFT code, 3 runs (236 atoms): 20 to 39 s each on one H200.", "HISS single point with a search for lower states in our DFT code, 3 runs (236 atoms): 41 to 48 s each on one H200.", "TASK single point with a search for lower states in our DFT code, 3 runs (236 atoms): 90 to 358 s each on 16 vCPUs (AMD EPYC, Intel Xeon).", "r²SCAN relaxation in our DFT code, 18 runs (236 to 238 atoms): 10 to 24 s each on one H100.", "r²SCAN single point with a search for lower states in our DFT code, 2 runs (238 atoms): 12 to 13 s each on one H100.", "HSE06 relaxation in our DFT code, 4 runs (238 atoms): 15 to 25 s each on one H100.", "HSE06 single point with a search for lower states in our DFT code, 3 runs (238 atoms): 31 to 38 s each on one H100.", "HISS single point with a search for lower states in our DFT code, 3 runs (238 atoms): 46 to 62 s each on one H100.", "TASK single point with a search for lower states in our DFT code, 3 runs (238 atoms): 11 to 18 s each on one H100.", "r²SCAN displacements of hydrogen in our DFT code (238 atoms): 215 s on 16 vCPUs (Intel Xeon 6975P-C)."]}